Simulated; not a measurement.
{"formula": "Ti5Rh6Pd", "space_group": "Immm", "property": "relaxed structure and formation energy", "method": {"name": "r²SCAN", "program": "our DFT code", "known_error": "On alloys and other crystals with few anions or none in our tests, it missed measured formation enthalpies by 0.05 eV per atom and volumes by 1.5% on average. Its competing phases and elements may have used any of our builds. Put on one zero, their energies agreed within 0.13 meV per atom in nine of ten, but about one magnetic run in fifty ended in another state."}, "notes": ["A learned potential took the relaxation's first steps, and DFT finished it. No distortion of lower symmetry was looked for, except any that an order of spins or orbitals brings, so the crystal may be unstable against one.", "The hull is built from a list of measured and predicted phases of these elements, in the same method. Most of those were relaxed by a learned potential and then loosely by DFT, which in a few left the potential's cell as it was.", "In our tests the cohesive energies of 22 transition metals missed by 0.4 eV per atom on average, and a compound carries its elements' errors in proportion.", "The states at the Fermi level are averaged over about 0.1 eV.", "A label such as Ti1 counts that element's sites, in the structure's order.", "The formation energy is relative to ω-Ti (lower in r²SCAN than its usual form), fcc Rh and fcc Pd (ferromagnetic in r²SCAN, unlike the real metal; the moments lower that metal by about 10 meV per Pd atom).", "Our list of phases has no other structure of this formula, so none was compared."], "values": {"formation_energy_eV_per_atom": -0.809, "energy_above_hull_meV_per_atom": 12, "cohesive_energy_eV_per_atom": 5.82, "band_gap_eV": 0.0, "states_at_fermi_level_per_eV_per_atom": 0.65, "unenhanced_sommerfeld_coefficient_mJ_per_K2_per_mol_of_atoms": 1.52, "density_g_per_cm3": 9.12, "volume_Å3_per_atom": 14.61, "magnetic_order": "none", "dimensions_of_bonding": 3, "is_polar": false, "nearest_neighbours_Å": {"Ti–Rh": 2.55, "Ti–Pd": 2.74}, "neighbours": {"Ti1": "8 Rh (4 at 2.55 and 4 at 2.61 Å) and 4 Ti at 3.07 Å", "Ti2": "8 Rh (2 at 2.60, 2 at 2.78 and 4 at 2.81 Å), 2 Pd at 2.74 Å and 4 Ti (2 at 3.03 and 2 at 3.41 Å)", "Ti3": "8 Rh (6 at 2.60 and 2 at 2.68 Å) and 6 Ti (2 at 3.03, 2 at 3.07 and 2 at 3.41 Å)", "Rh1": "6 Ti (2 at 2.55, 2 at 2.60 and 2 at 2.68 Å), 2 Pd at 2.84 Å and 5 Rh (1 at 2.92 and 4 at 2.98 Å)", "Rh2": "7 Ti at 2.60 to 2.81 Å, 1 Pd at 2.81 Å and 5 Rh (2 at 2.89, 2 at 2.98 and 1 at 3.06 Å)", "Pd": "4 Ti at 2.74 Å and 8 Rh (4 at 2.81 and 4 at 2.84 Å) [cuboctahedron]"}, "lowest_mixture_of_other_formulas": [{"formula": "Ti3Rh4", "space_group": "P-1", "share_of_atoms": 0.518, "formation_energy_eV_per_atom": -0.841, "structure_is_from": "our own calculations"}, {"formula": "Ti9Rh11", "space_group": "I4/m", "share_of_atoms": 0.37, "formation_energy_eV_per_atom": -0.842, "structure_is_from": "our own calculations"}, {"formula": "TiPd3", "space_group": "P6_3/mmc", "share_of_atoms": 0.111, "formation_energy_eV_per_atom": -0.658, "structure_is_from": "the Materials Project"}], "energy_above_that_mixture_meV_per_atom": 12}, "structure": {"cell": {"a": 4.188, "b": 6.752, "c": 12.403}, "sites": [["Ti", "2a", 0, 0, 0], ["Ti", "4i", 0, 0, 0.3581], ["Ti", "4j", 0.5, 0, 0.1813], ["Rh", "4h", 0, 0.2838, 0.5], ["Rh", "8l", 0, 0.2266, 0.1709], ["Pd", "2d", 0.5, 0, 0.5]], "relaxed_in": "r²SCAN", "before_relaxation": {"source": "a guess, made by putting other elements into another crystal's structure, and relaxing or resizing it with learned potentials", "space_group": "Immm", "cell": {"a": 4.211, "b": 6.765, "c": 12.385}, "sites": [["Ti", "2a", 0, 0, 0], ["Ti", "4i", 0, 0, 0.3577], ["Ti", "4j", 0.5, 0, 0.1818], ["Rh", "4h", 0, 0.2855, 0.5], ["Rh", "8l", 0, 0.226, 0.1709], ["Pd", "2d", 0.5, 0, 0.5]]}}, "repeats": [{"of": "relaxation and ground state", "report": ["VASP relaxed Ti₅Rh₆Pd again in r²SCAN, from our DFT code's structure but with its own starting spins, with VASP's own PAW files and energies of the elements. Our DFT code's values are in brackets.", "It has space group Immm, with a = 4.187 Å (4.188 Å), b = 6.756 Å (6.752 Å), c = 12.404 Å (12.403 Å), and no atom shifted by more than 0.001 Å within the cell.", "Formation energy: −0.813 eV per atom (−0.809).", "Volume: 14.62 Å³ per atom (14.61).", "Gap: 0.00 eV (0.00)."], "run_times": {"this_calculation": ["The learned potential PET-OMat, finite-difference Hessian to precondition DFT's relaxation (12 atoms): 9 s on 4 vCPUs (AMD EPYC)."]}}], "notes_on_the_results": {"notes": ["The relaxed crystal is itself among the listed phases, one built by analogy with a form of Ti₅VRh₆.", "No lower state came from starting with parallel or opposed spins."]}, "run_times": {"relaxation_and_ground_state": ["The learned potential PET-MAD, first guess at the structure, which DFT may not use (12 atoms): 12 s on 4 vCPUs (AMD EPYC).", "Our DFT code, r²SCAN single point, 11 runs (12 atoms): from 13 s (192 k-points, light settings) to 37 s (192 k-points, spin-polarised, light settings) on 4 vCPUs (AMD EPYC), summing to 4.8 min.", "Our DFT code, r²SCAN relaxation (12 atoms, 243 k-points, 5 steps): 13 s on 16 vCPUs (AMD EPYC).", "Our DFT code, r²SCAN single point with band energies (12 atoms, 240 k-points, bands at 192 k-points): 16 s on 16 vCPUs (AMD EPYC).", "Together these used 28 vCPU-minutes."]}}